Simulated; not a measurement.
{"formula": "La4CeN5", "space_group": "I4", "property": "electric field gradients and quadrupole couplings", "method": {"name": "r²SCAN", "program": "dft", "known_error": "In our tests on 74 crystals, 83 quadrupole couplings of various elements lay typically 10% from the measured ones, and within 25% four times in five, though small ones can be far off."}, "notes": ["The gradients are for atoms at rest. Vzz is the tensor's principal value of largest size. A coupling is the size of eQVzz/h, for the isotope's tabulated quadrupole moment Q (Stone, IAEA, INDC(NDS)-0833, 2021). A site's number counts its element's sites in the structure's order.", "Spin–orbit coupling is left out, which can move the gradients at and beside Ce. In our tests it moved some heavy elements' by next to nothing, and Bi's in Bi₂Se₃ by over half.", "The remaining notes are on the crystal's structure and ground state.", "r²SCAN leaves the 4f electron of trivalent Ce at the Fermi level, which can make an insulator a metal. A partly filled 4f shell has several states in r²SCAN, and a calculation can end in one that is up to 0.1 eV per atom above the lowest."], "caution": "Some of these results are doubtful; see the notes after them.", "values": {"sites": {"La": {"Vzz_1e21_V_per_m2": 6.55, "asymmetry": 0.55, "isotope": "139La", "quadrupole_coupling_size_MHz": 32.6, "highest_NQR_line_MHz": 6.77}, "Ce": {"Vzz_1e21_V_per_m2": null}, "N1": {"Vzz_1e21_V_per_m2": 0.76, "asymmetry": 0.0, "Vzz_axis": "along c (towards a neighbouring Ce)", "isotope": "14N", "quadrupole_coupling_size_MHz": 0.375, "highest_NQR_line_MHz": 0.281}, "N2": {"Vzz_1e21_V_per_m2": -0.41, "asymmetry": 0.88, "Vzz_axis": "at 77° to its shortest bond (to Ce)", "isotope": "14N", "quadrupole_coupling_size_MHz": 0.205, "highest_NQR_line_MHz": 0.199}}}, "structure": {"cell": {"a": 8.276, "c": 5.256}, "sites": [["La", "8c", 0.1023, 0.2987, 0], ["Ce", "2a", 0, 0, 0.4909], ["N", "2a", 0, 0, 0.0272], ["N", "8c", 0.094, 0.2813, 0.5009]], "relaxed_in": "r²SCAN", "starting_structure": "a calculated one from the Alexandria database"}, "ground_state": {"method": "r²SCAN", "program": "dft", "energy_above_hull_meV_per_atom": 2, "magnetic_order": "none"}, "notes_on_the_results": {"notes": ["In 10²¹ V/m², Vzz comes out as +12.1 (asymmetry 0.00) at Ce. That isn't given as a value, since the f shell may be partly filled, and this calculation can't be relied on for which of its orbitals are filled.", "By Löwdin's projections, N1's p orbital along the axis of Vzz holds 1.35 electrons, and the two across it 1.38 each on average; N2's p orbital along the axis of Vzz holds 1.38 electrons, and the two across it 1.37 each on average. These counts move charge from anions to cations, so they compare only between sites with like neighbours, and to about 0.03 electron. In our tests an imbalance of under 0.2 electron followed the gradient poorly.", "At La, a coarser mesh of k-points may change the gradient by up to a quarter, or by 0.04 × 10²¹ V/m² where it is small.", "Where the asymmetry is near 1, Vzz's sign and axis say little."]}, "run_times": {"this_property": ["r²SCAN single point with electric field gradients, 2 runs (10 atoms): 17 s (1,215 k-points) and 35 s (2,592 k-points) on 16 vCPUs (AMD EPYC).", "r²SCAN single point (10 atoms, 500 k-points): 66 s on 4 vCPUs (Intel Xeon).", "Together these used 18 vCPU-minutes."]}}